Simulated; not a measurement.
{"formula": "MgSc2TaN4", "space_group": "P2/m", "property": "Bader charges", "method": {"name": "r²SCAN, with Bader's analysis of the density", "program": "our DFT code", "known_error": "In our tests on over 100 crystals, our DFT code's and VASP's mean charges of an element differed by 0.01 e in the median, and by about 0.3 e at most, in perchlorates, where our DFT code's match a calculation with all the electrons."}, "notes": ["A Bader charge is not an oxidation state: in a salt it's usually smaller, and in an alloy it also counts how the atoms share the space.", "Our own script averages the atoms' charges, and gives any maximum of the density on a bond between two like atoms of a non-metal or metalloid to those atoms.", "Electrons between the atoms, as in an electride, count as an atom's unless the density has a maximum there.", "The values leave out spin–orbit coupling."], "structure": {"cell": {"a": 5.398, "b": 3.126, "c": 5.407, "beta": 109.04}, "sites": [["Mg", "1a", 0, 0, 0], ["Sc", "1e", 0.5, 0.5, 0], ["Sc", "1g", 0.5, 0, 0.5], ["Ta", "1f", 0, 0.5, 0.5], ["N", "2m", 0.2417, 0, 0.742], ["N", "2n", 0.242, 0.5, 0.2608]], "relaxed_in": "r²SCAN", "starting_structure": "a calculated one from the Alexandria database"}, "values": {"mean_charges_e": {"Mg": 1.72, "Sc": 1.83, "Ta": 2.37, "N": -1.94}, "mean_basin_volumes_Å3": {"Mg": 4.6, "Sc": 8.6, "Ta": 10.4, "N": 13.5}}, "ground_state": {"method": "r²SCAN", "program": "our DFT code", "energy_above_hull_meV_per_atom": 27, "magnetic_order": "none"}, "run_times": {"this_property": ["Our DFT code, r²SCAN single point with Bader charges (8 atoms, 1,008 k-points): 10 s on 16 vCPUs (AMD EPYC)."]}}